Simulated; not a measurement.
{"material": "ZrW₂ on AlGaN₂(0001)", "family": "contacts to nitride semiconductors", "design": {"semiconductor": "AlGaN2", "face": "(0001)", "contact": "ZrW2"}, "name": "ZrW₂ on AlGaN₂(0001)", "semiconductor": "AlGaN2", "semiconductor_face": "(0001)", "contact": "ZrW2", "contact_structure": "relaxed from COD 1540828", "contact_space_group": "Fd-3m", "spin": "none, so any magnetic order is left out", "terminating_element": null, "segregated_element": null, "method": "Periodic cells of alternating semiconductor and contact, each with two interfaces and its own orientation of the contact, which takes the strain. The learned potential PET-MAD chose each cell's endings and arrangement. Our DFT code then relaxed all but the semiconductor's middle in r²SCAN (PAW, 480 eV). A barrier joins r²SCAN's Fermi level to the bulk's HSE06 band edges through the electrostatic potential in that middle, with spin–orbit coupling in the valence edge. It is the named face's, and the interface energy is the mean of that face's and the opposite one's. The interface energy is against the bulk semiconductor and the strained contact, whose strain energy is the learned potential's, at the chemical potentials given, which are in the middle of any range that is left free, and against the pure element for any added atoms. That with no reservoir has each cell at the potentials that favour it least, of those that the two crystals allow with the difference between the two mixed elements held as given. A relaxation has settled once its forces are under 0.12 eV/Å and the next step promises under 0.03 eV, or once they are under 0.35 eV/Å and two steps have gained under 0.03 eV.", "check_against_measurements": {"summary": "This method failed its comparison with measurements on such contacts. Against published electron barriers of 13 contacts on GaN and AlN, it was 1.16 eV off (root mean square), though studies of n-type and p-type layers differ by more than that among themselves. Within one study, the difference between two contacts was 1.00 eV off, which is worse than the 0.42 eV of predicting none. AlGaN₂, BN, most compounds and interface energies are unchecked. That comparison came before the search was made to favour stoichiometric faces, and a rerun of most of its cases was still worse than predicting none. The calculated gaps of GaN and AlN are 3.15 and 5.61 eV, against a measured 3.43 (Liu et al., MRS Proceedings) and 6.02 (Physical Review B 82, 075208, 2010). So these values are this method's, and aren't known to be a real contact's.", "properties": {}}, "notes": ["across this face the ordered alloy is a stack of pure planes, and each face is tried with only three of its four endings, so which parent compound's layer the contact meets, and a surplus of up to a plane, needn't be a preference", "on this polar face the barrier is rough, as the potential's slope in the semiconductor's middle is followed in a straight line to the face", "every interface is clean and at 0 K; the search lets the outer 3 to 4 Å of each crystal mix, which for a reactive metal can take up most or all of the contact, as that may be only 11 Å thick", "the search is short and can miss the lowest arrangement, and the barriers have no image lowering or band bending", "the k-mesh is shifted to leave out the zone's centre, so states at a band's very edge aren't sampled; a negative barrier means that the Fermi level lies in the band, and its size is rough", "VASP supplied the band edges' small steps from the k-mesh to the true extrema, and the spin–orbit shift", "the two mixed elements' chemical potentials differ as the energies of formation of AlN and GaN do, or as nearly as the contact allows", "in choosing the cells, any more or less N than a stoichiometric face has was priced at whichever end of the semiconductor's range of chemical potentials favours it least", "AlGaN₂ is an ordered crystal, which stands for the alloy with equal parts", "the search could add or remove outer atoms, so the element that meets the contact needn't be the one that usually ends this face"], "caution": "Some of these results are doubtful; see the notes after them.", "electron_barrier_eV": 0.9, "hole_barrier_eV": 3.28, "hse06_band_gap_eV": 4.18, "interface_energy_J_per_m2": -0.47, "interface_energy_with_no_reservoir_J_per_m2": 0.3, "values_are": "means over the cells", "cells_without_a_result": 0, "barrier_standard_error_eV": 0.27, "barrier_standard_error_is": "from the 0.27 eV by which such a contact's cells usually scatter", "chemical_potentials_against_the_elements_eV": {"Al": -2.6, "Ga": -0.65, "N": -0.65, "Zr": -0.21, "W": -0.1}, "cells": [{"contact_face": "(111)", "contact_strains_percent": [1.0, 1.0], "area_angstrom2": 25.7, "formula": "Al12Ga12N27W13Zr9", "electron_barrier_eV": 0.9, "hole_barrier_eV": 3.28, "interface_energy_J_per_m2": -0.47, "rough_electron_barrier_at_the_opposite_face_eV": 3.27, "k_mesh": [6, 6, 1], "largest_force_eV_per_angstrom": 0.09, "relaxation_settled": true, "thickest_mixed_layer_angstrom": 1.7, "contact_atoms": 22, "contact_atoms_over_3.6_angstrom_from_the_semiconductors": 9, "structure_from_the_learned_potential": {"lattice_angstrom": [[0.0, 5.448, 0.0], [-4.718, -2.724, 0.0], [1.434, 2.991, 37.946]], "species": ["W", "W", "W", "Zr", "W", "Zr", "N", "N", "N", "Zr", "Ga", "Ga", "Ga", "N", "N", "N", "Al", "Al", "Al", "N", "N", "N", "Ga", "Ga", "Ga", "N", "N", "N", "Al", "Al", "Al", "N", "N", "N", "Ga", "Ga", "Ga", "N", "N", "N", "Al", "Al", "Al", "N", "N", "N", "Ga", "Ga", "Ga", "N", "N", "Al", "Al", "Al", "N", "N", "N", "N", "Zr", "W", "Zr", "W", "W", "W", "Zr", "W", "Zr", "W", "W", "W", "Zr", "W", "Zr"], "cartesian_positions_angstrom": [[-0.672, 2.888, -16.053], [-3.024, -1.141, -16.053], [-0.622, 0.186, -16.041], [-3.036, 1.541, -14.139], [-1.43, 4.29, -13.874], [-4.557, -1.194, -13.183], [-2.756, 3.257, -12.728], [0.016, 3.579, -12.678], [-1.624, 0.447, -12.693], [-1.479, 3.663, -11.083], [-1.681, 0.864, -10.764], [-4.22, -0.842, -9.811], [-3.661, 1.938, -9.752], [-4.685, -0.911, -7.891], [-3.181, 1.822, -7.857], [-1.57, 4.535, -7.896], [-1.571, 2.753, -7.367], [-3.1, -0.009, -7.306], [-0.048, -0.008, -7.291], [-3.145, 0.002, -5.412], [-0.005, 0.006, -5.404], [-1.571, 2.716, -5.448], [-4.722, -0.902, -4.76], [-1.575, 4.53, -4.766], [-3.142, 1.82, -4.766], [-4.718, -0.908, -2.798], [-1.573, 4.54, -2.798], [-3.145, 1.816, -2.798], [-3.145, 0.0, -2.226], [0.0, 0.0, -2.226], [-1.573, 2.724, -2.226], [-3.145, 0.0, -0.334], [0.0, 0.0, -0.334], [-1.573, 2.724, -0.334], [-4.718, -0.908, 0.334], [-1.573, 4.54, 0.334], [-3.145, 1.816, 0.334], [-4.718, -0.908, 2.3], [-1.573, 4.54, 2.3], [-3.145, 1.816, 2.3], [-3.145, 0.0, 2.872], [0.0, 0.0, 2.872], [-1.573, 2.724, 2.872], [-3.138, -0.004, 4.779], [-0.01, -0.004, 4.779], [-1.574, 2.736, 4.779], [-4.719, -0.907, 5.402], [-1.573, 4.541, 5.446], [-3.146, 1.817, 5.4], [-3.146, 1.816, 7.36], [-4.718, -0.908, 7.358], [-3.191, 0.032, 7.943], [-1.578, 2.669, 7.943], [-4.668, 2.748, 7.944], [-1.573, 4.54, 7.51], [-1.556, 2.54, 9.842], [-3.316, 0.075, 9.842], [-4.569, 2.831, 9.844], [-1.575, 4.539, 10.512], [-4.72, -0.908, 10.812], [-3.148, 1.816, 11.351], [-3.15, -0.94, 13.139], [-0.762, 3.19, 13.141], [-0.818, 0.469, 13.142], [-3.151, 1.814, 14.755], [-1.577, 4.54, 15.324], [-4.724, -0.91, 15.87], [-4.721, 1.818, 17.52], [-2.363, 3.18, 17.519], [-2.363, 0.454, 17.521], [-4.724, -0.906, 19.172], [-3.152, 1.819, 19.73], [-1.579, 4.541, 20.302]]}, "structure_relaxed_in_r2scan": {"lattice_angstrom": [[0.0, 5.448, 0.0], [-4.718, -2.724, 0.0], [1.45, 3.013, 37.89]], "species": ["W", "W", "W", "Zr", "W", "Zr", "N", "N", "N", "Zr", "Ga", "Ga", "Ga", "N", "N", "N", "Al", "Al", "Al", "N", "N", "N", "Ga", "Ga", "Ga", "N", "N", "N", "Al", "Al", "Al", "N", "N", "N", "Ga", "Ga", "Ga", "N", "N", "N", "Al", "Al", "Al", "N", "N", "N", "Ga", "Ga", "Ga", "N", "N", "Al", "Al", "Al", "N", "N", "N", "N", "Zr", "W", "Zr", "W", "W", "W", "Zr", "W", "Zr", "W", "W", "W", "Zr", "W", "Zr"], "cartesian_positions_angstrom": [[-0.692, 2.858, -16.015], [-3.034, -1.182, -16.015], [-0.64, 0.15, -16.0], [-3.035, 1.494, -14.103], [-1.427, 4.237, -13.796], [-4.558, -1.236, -13.174], [-2.756, 3.202, -12.723], [0.04, 3.542, -12.687], [-1.631, 0.387, -12.621], [-1.508, 3.774, -10.98], [-1.691, 0.998, -10.747], [-4.213, -0.771, -9.8], [-3.705, 1.955, -9.742], [-4.683, -0.905, -7.885], [-3.18, 1.828, -7.853], [-1.568, 4.536, -7.904], [-1.571, 2.754, -7.377], [-3.1, -0.004, -7.309], [-0.044, -0.002, -7.294], [-3.141, 0.004, -5.408], [-0.006, 0.008, -5.399], [-1.569, 2.719, -5.443], [-4.72, -0.899, -4.77], [-1.573, 4.531, -4.771], [-3.14, 1.822, -4.776], [-4.718, -0.908, -2.798], [-1.573, 4.54, -2.798], [-3.145, 1.816, -2.798], [-3.145, 0.0, -2.226], [0.0, 0.0, -2.226], [-1.573, 2.724, -2.226], [-3.145, 0.0, -0.334], [0.0, 0.0, -0.334], [-1.573, 2.724, -0.334], [-4.718, -0.908, 0.334], [-1.573, 4.54, 0.334], [-3.145, 1.816, 0.334], [-4.718, -0.908, 2.3], [-1.573, 4.54, 2.3], [-3.145, 1.816, 2.3], [-3.145, 0.0, 2.872], [0.0, 0.0, 2.872], [-1.573, 2.724, 2.872], [-3.136, -0.006, 4.776], [-0.01, -0.005, 4.776], [-1.573, 2.735, 4.776], [-4.718, -0.908, 5.409], [-1.573, 4.54, 5.458], [-3.146, 1.816, 5.406], [-3.146, 1.816, 7.355], [-4.719, -0.908, 7.357], [-3.191, 0.032, 7.963], [-1.579, 2.669, 7.961], [-4.668, 2.747, 7.961], [-1.574, 4.54, 7.494], [-1.573, 2.543, 9.844], [-3.302, 0.088, 9.847], [-4.564, 2.816, 9.843], [-1.573, 4.541, 10.53], [-4.722, -0.907, 10.797], [-3.149, 1.818, 11.335], [-3.148, -0.936, 13.136], [-0.757, 3.189, 13.13], [-0.81, 0.473, 13.13], [-3.144, 1.817, 14.759], [-1.572, 4.54, 15.347], [-4.719, -0.909, 15.87], [-4.72, 1.813, 17.51], [-2.361, 3.178, 17.51], [-2.359, 0.452, 17.509], [-4.721, -0.911, 19.142], [-3.149, 1.814, 19.676], [-1.574, 4.532, 20.264]]}}], "notes_on_the_results": {"notes": ["in cell 1 the two interfaces together hold much more N than the semiconductor's formula gives, as the search could add and remove atoms; a real contact with less N to draw on could have another barrier", "in its cell the two crystals have mixed, so the interface isn't abrupt: the barrier there is that of the mixed layer found, and not of the contact's own crystal and face, and the interface energy includes the heat of that reaction, as far as this thin cell and short search let it go", "the search could add or remove atoms at the chemical potentials given, as if from a reservoir, and the interface energy includes what that gained; had the two crystals been their only source, with pure elements left over or the alloy's proportions shifted, the same cells would give 0.30 J/m², or less if those elements reacted in turn"]}, "run_times": ["structure search with the learned potential PET-MAD (73 atoms): 375 s on 16 vCPUs (AMD EPYC).", "r²SCAN relaxation in our DFT code (73 atoms): 152 s on 16 vCPUs (Intel Xeon).", "r²SCAN single point in our DFT code (73 atoms): 285 s on 16 vCPUs (Intel Xeon)."]}